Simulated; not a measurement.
{"film": "amorphous In₂O₃", "defect": "one added H", "series": "Added H atoms in amorphous In₂O₃, from site to site", "method": "Plane-wave PAW DFT in our DFT code, at the one k-point (¼, ¼, ¼) and at the film's own fixed lattice. r²SCAN found the structures, with the middle of a smooth cutoff at 330 eV in the searches and then at 540 eV. HSE06, DD-PBE0 and HISS are single points at those structures, at 510 eV. DD-PBE0 has 1/ε∞ = 0.243 of exact exchange, by the film's calculated ε∞, and HISS is a double range-separated hybrid. An even number of electrons was relaxed without spin, and then tested for a lower magnetic state in r²SCAN, but in the hybrids only at saddles with a narrow gap. \"HSE06, relaxed\" is no single point, but has each structure converged again in HSE06. At each charge DFT relaxed starting structures about the site, and for a full shell that stayed there a learned potential proposed more. The lowest form at the site was taken, which needn't be the lowest in the cell. Where hops were searched, it then settled, step by step, into any lower minimum that it reaches with its electrons kept, either over less than 0.2 eV or, if that minimum is no hop away, by a way no higher than its lowest hop. Values are for the settled form unless they say otherwise. H was searched throughout one sphere, of radius 3.5 Å about an O, so its forms lie at different places. At +1 it's a hydroxyl. At −1 it was searched as H⁻ on metal, and separately as a hydroxyl beside two electrons that metals trap within 4.2 Å of the H, and a level takes the lower of those in each method unless it says otherwise. That second search mostly began by drawing two metals together as the O between them made way. It had no learned potential, hops or settling, so how fast its form arises is unknown, and charge 0 wasn't started from it. A hop moves an O or H by over 1.5 Å to another site, or changes what an H is bonded to. It keeps any trapped electrons at every minimum and saddle on its way, and in r²SCAN has a barrier back of at least 0.15 eV. Its barrier is r²SCAN's highest saddle over the start, with no zero-point energy or correction for images. Where it has several, those within 0.1 eV of that one were tested too, and some lower ones, as where its prefactor is large. Its rate adds the waiting time over any of them that lengthens the wait by a quarter or more in some method. An untested one may still be the slowest. A rate is along that one way, and counts no time in any minimum but the start. A hop's end may fall further. A single hop may be undone, so these aren't the activation energies of diffusion. Climbing-image nudged elastic bands (NEBs) ran towards the likeliest neighbouring minima. A saddle was sought at each hump, and any that converged was relaxed down both sides, until saddles, or NEBs with no hump, joined the two ends, or a few rounds had run. The lowest hops found are given, with each sort of end in turn. Rates are from harmonic transition-state theory with quantum modes and no thermal expansion, times Skodje and Truhlar's tunnelling factor for a parabolic barrier. A prefactor is one saddle's rate divided by exp(−barrier/kT), so it includes the zero-point energy, which the barrier leaves out. Every method's rate has r²SCAN's prefactor, in which any other mode within 15 cm⁻¹ of zero counts as 15. The modes are the whole cell's, at the lower cutoff. Structures and charges are r²SCAN's. In, Ga and Zn count as bonded to O within 2.65, 2.35 and 2.5 Å, and to H within 2.45, 2.2 and 2.25. A bond to O is broken or made if it passes that by 0.15 Å on both sides. Coordinates are in Å from the O, the vacant site, the H or the middle of two H.", "film's_making": "The film is modelled by 7 cubic, periodic and stoichiometric cells of 180 atoms, with no surface and no hydrogen of their own. A learned potential cooled each from a melt, at 30 K/ps from 1,900 to 700 K, at no pressure. Most compositions were cooled more slowly, but those like this one then tend to crystallise. 5 more of this film's cells were dropped for beginning to crystallise. r²SCAN relaxed the cells to zero pressure, though a cube keeps a shear stress of about 1 GPa, and aged them: it put a vacancy (neutral, and +2) or a proton at each O, or a hydride beside each metal atom, relaxed, undid that and relaxed again, and kept any form that was over 0.04 eV lower with no O–O or metal–metal bond. A wider search can still find lower ones. A sputtered or ALD film isn't made so, and its structure may differ.", "known_errors": "At 34 sites r²SCAN's search was repeated with twice the effort and another seed. Of their 50 lowest barriers, 37 stayed within 0.05 eV. The rest moved by a median of 24%, and three several-fold, mostly as the defect began in another form. At the full cutoff and with opposite finite differences, 12 hops' r²SCAN prefactors moved by 0.08 of a decade (root mean square; 20%), but the harmonic approximation itself wasn't tested. Converged again in cells eight times as large, in r²SCAN at the lower cutoff, 61 barriers moved by 0.10 eV (root mean square; 12% of their mean), and most where the defect rearranges the film widely. Nine more had saddles whose filled level lay over r²SCAN's conduction edge or within 0.3 eV of it, and at least four of those ionised. Even with their electrons kept at the defect, the nine fell by 25% on average (17% in HSE06 at those structures), and two by over 75%. At the same structures, 31 r²SCAN barriers differed in VASP by 0.05 eV (root mean square; 6%). Against the RPA at the same structures, 36 barriers of defects with H were on average 12% lower in r²SCAN, and 7 to 8% in HSE06 and DD-PBE0, while HISS's scattered by 12%. For 24 of bare vacancies, the root mean square difference was 5% in HSE06 and DD-PBE0, 10% in r²SCAN and 14% in HISS. ", "lab_check": "We found no measurement of single hops in a film, or of H⁻'s, so only H⁺'s long-range diffusion was tested. For H⁺ in crystalline In₂O₃, HSE06's diffusivity at 450 °C was 6 times the measured one, within our bar of 30 times, but its activation energy was 44% (0.21 eV) too high, which misses our bar of 25%. In amorphous InGaZnO₄, HSE06's diffusivity (a geometric mean of eight cells) was off from four measured ones by a factor of 12 (from the logarithms' root mean square), within the bar of 30, being about 12 times too low at 100 °C and 19 times too high at 400. Its activation energy was 54% (0.44 eV) over the slope through those four, which misses the bar of 25%, and the other methods' were 46 to 68% over. The search was widened after the first comparison, in which HSE06 had a factor of 14 and 61%. The four are from one study, by way of a later paper's figure, of films rich in H whose ratio we took to be 1:1:1, and don't lie on one line: deuterium's slope up to 200 °C is 0.89 eV, and H's from 300 °C is 1.29. In crystalline ZnO, where we set no bar as measured slopes disagree, HSE06's diffusivity at 300 °C was about 85 times two measured ones, which traps may lower. Models of films' anneals and transistors' drift that were built on like calculations have missed their tests against measurements.", "cell": {"atoms": "In72 O108", "side_Å": 13.46, "film's_density_g/cm³": 6.77}, "site": "cell 1, site 115, an O that was chosen at random, apart from its cell's others", "charges": [{"charge": "+1", "start": {"hydrogen_is": "a hydroxyl", "hydrogen": [{"nearest_O_Å": 1.001, "next_O_Å": 1.64, "between_those_O_Å": 2.63, "nearest_O's_metals": "In at 2.18 Å (5 O), In at 2.19 Å (5 O), In at 2.29 Å (7 O)", "Bader_charge_e": 0.62}]}, "search": "16 relaxations at neighbouring places, 35 NEBs and 37 saddles, after pooling with another search in this cell", "hops": [{"hop": "the proton moves to another O", "saddles_on_the_way": 1, "H_moves_Å": [1.76], "film's_change": {"furthest_move": "O by 0.94 Å", "move_over_0.5_Å": "1 O and 1 In", "bonds_broken": "1 In–O", "bonds_made": "2 In–O"}, "saddle": {"its_unstable_mode_moves_most": "H", "hydrogen": [{"nearest_O_Å": 1.221, "next_O_Å": 1.26, "between_those_O_Å": 2.39, "nearest_O's_metals": "In at 2.07 Å (5 O), In at 2.10 Å (5 O), In at 2.15 Å (6 O)", "Bader_charge_e": 0.61}], "atoms_within_3.5_Å_of_the_moving_H_xyz": "H 0.00 0.00 0.00; O 0.02 -1.20 -0.22; O -0.07 1.17 -0.46; In -0.53 -0.29 -2.08; O 0.82 -0.60 2.24; In 2.06 -1.39 -0.52; O 1.66 0.00 -2.11; O 2.75 0.42 0.32; O -2.51 -0.54 -1.34; In 1.82 1.96 -1.27; In -0.68 -2.66 1.13; In -0.87 2.84 0.49; O -2.17 -1.33 1.84; O 0.30 2.08 2.36; O -2.30 1.52 1.60; In -1.08 0.39 3.05; In 2.13 1.07 2.23; In -3.37 0.03 0.60", "imaginary_wavenumber_cm⁻¹": 1174}, "end": {"hydrogen_is": "a hydroxyl", "hydrogen": [{"nearest_O_Å": 0.977, "next_O_Å": 2.2, "between_those_O_Å": 3.17, "nearest_O's_metals": "In at 2.14 Å (6 O), In at 2.26 Å (6 O), In at 2.31 Å (6 O)", "Bader_charge_e": 0.59}]}, "end_over_the_start_eV": {"r²SCAN": 0.21, "HSE06": 0.28, "DD-PBE0": 0.28, "HISS": 0.37, "HSE06, relaxed": 0.28}, "barrier_eV": {"r²SCAN": 0.73, "HSE06": 0.84, "DD-PBE0": 0.84, "HISS": 1.03, "HSE06, relaxed": 0.84}, "barrier's_range_across_methods": {"eV": 0.3, "percent_of_their_mean": 35}, "zero-point_change_eV": -0.13, "rates": {"100 °C": {"prefactor_THz": 330.0, "log10_of_the_rate_per_second": {"r²SCAN": 4.6, "HSE06": 3.1, "DD-PBE0": 3.1, "HISS": 0.6, "HSE06, relaxed": 3.2}, "range_in_decades": 4.0, "H's_rate_over_D's": 5.4}, "250 °C": {"prefactor_THz": 76.0, "log10_of_the_rate_per_second": {"r²SCAN": 6.8, "HSE06": 5.7, "DD-PBE0": 5.8, "HISS": 4.0, "HSE06, relaxed": 5.8}, "range_in_decades": 2.9, "H's_rate_over_D's": 2.9}, "400 °C": {"prefactor_THz": 39.0, "log10_of_the_rate_per_second": {"r²SCAN": 8.1, "HSE06": 7.3, "DD-PBE0": 7.3, "HISS": 5.9, "HSE06, relaxed": 7.3}, "range_in_decades": 2.2, "H's_rate_over_D's": 2.3}}}, {"hop": "the proton moves to another O", "saddles_on_the_way": 2, "H_moves_Å": [1.71], "film's_change": {"furthest_move": "O by 0.71 Å", "move_over_0.5_Å": "3 O", "bonds_broken": "1 In–O", "bonds_made": "4 In–O"}, "saddle": {"its_unstable_mode_moves_most": "H", "hydrogen": [{"nearest_O_Å": 1.155, "next_O_Å": 1.33, "between_those_O_Å": 2.46, "nearest_O's_metals": "In at 2.20 Å (5 O), In at 2.25 Å (6 O), In at 2.28 Å (5 O)", "Bader_charge_e": 0.6}], "atoms_within_3.5_Å_of_the_moving_H_xyz": "H 0.00 0.00 0.00; O -1.14 -0.19 0.05; O 1.30 0.06 0.29; In -0.79 1.43 1.57; In -0.46 -2.21 -0.49; O 0.41 -1.24 -2.13; O 0.61 -2.48 1.30; In 1.75 -0.97 2.10; O 0.71 2.82 0.77; O 0.33 2.14 -2.20; In -2.76 0.92 -1.08; O 0.41 0.52 3.04; In 2.54 1.76 0.53; In 2.37 -0.74 -1.93; O -1.94 2.47 0.01; In -0.02 0.44 -3.41", "imaginary_wavenumber_cm⁻¹": 870}, "end": {"hydrogen_is": "a hydroxyl", "hydrogen": [{"nearest_O_Å": 0.994, "next_O_Å": 1.81, "between_those_O_Å": 2.66, "nearest_O's_metals": "In at 2.23 Å (5 O), In at 2.27 Å (5 O), In at 2.34 Å (7 O)", "Bader_charge_e": 0.6}]}, "end_over_the_start_eV": {"r²SCAN": 0.87, "HSE06": 0.9, "DD-PBE0": 0.89, "HISS": 1.01, "HSE06, relaxed": 0.89}, "barrier_eV": {"r²SCAN": 1.19, "HSE06": 1.19, "DD-PBE0": 1.19, "HISS": 1.32, "HSE06, relaxed": 1.19}, "barrier's_range_across_methods": {"eV": 0.13, "percent_of_their_mean": 11}, "zero-point_change_eV": -0.12, "rates": {"100 °C": {"prefactor_THz": 460.0, "log10_of_the_rate_per_second": {"r²SCAN": -1.4, "HSE06": -1.5, "DD-PBE0": -1.5, "HISS": -3.2, "HSE06, relaxed": -1.4}, "range_in_decades": 1.8, "H's_rate_over_D's": 4.1}, "250 °C": {"prefactor_THz": 150.0, "log10_of_the_rate_per_second": {"r²SCAN": 2.7, "HSE06": 2.7, "DD-PBE0": 2.7, "HISS": 1.4, "HSE06, relaxed": 2.7}, "range_in_decades": 1.3, "H's_rate_over_D's": 2.6}, "400 °C": {"prefactor_THz": 89.0, "log10_of_the_rate_per_second": {"r²SCAN": 5.1, "HSE06": 5.0, "DD-PBE0": 5.0, "HISS": 4.1, "HSE06, relaxed": 5.0}, "range_in_decades": 1.0, "H's_rate_over_D's": 2.1}}}, {"hop": "the proton moves to another O", "saddles_on_the_way": 1, "H_moves_Å": [3.36], "film's_change": {"furthest_move": "In by 0.62 Å", "move_over_0.5_Å": "1 In", "bonds_broken": "1 In–O", "bonds_made": "1 In–O"}, "saddle": {"its_unstable_mode_moves_most": "H", "hydrogen": [{"nearest_O_Å": 0.981, "next_O_Å": 1.85, "between_those_O_Å": 2.59, "nearest_O's_metals": "In at 2.16 Å (5 O), In at 2.22 Å (6 O), In at 2.38 Å (5 O)", "Bader_charge_e": 0.57}], "atoms_within_3.5_Å_of_the_moving_H_xyz": "H 0.00 0.00 0.00; O 0.35 0.53 -0.75; O -1.63 0.11 0.87; In -0.51 1.89 1.00; In -0.56 -0.97 -2.02; O 0.50 -2.35 -0.85; In 2.15 -1.64 0.38; O 0.93 -1.63 2.12; In -1.17 -1.13 2.45; O 2.95 0.26 0.18; In 2.12 1.81 -1.10; O 0.40 1.46 2.86; O 0.89 3.20 0.17; O -2.55 -1.18 -1.84", "imaginary_wavenumber_cm⁻¹": 293}, "end": {"hydrogen_is": "a hydroxyl", "hydrogen": [{"nearest_O_Å": 1.0, "next_O_Å": 1.59, "between_those_O_Å": 2.53, "nearest_O's_metals": "In at 2.15 Å (5 O), In at 2.19 Å (5 O), In at 2.24 Å (6 O)", "Bader_charge_e": 0.59}]}, "end_over_the_start_eV": {"r²SCAN": 0.94, "HSE06": 0.96, "DD-PBE0": 0.96, "HISS": 1.05, "HSE06, relaxed": 0.94}, "barrier_eV": {"r²SCAN": 1.2, "HSE06": 1.18, "DD-PBE0": 1.18, "HISS": 1.21, "HSE06, relaxed": 1.17}, "barrier's_range_across_methods": {"eV": 0.03, "percent_of_their_mean": 3}, "zero-point_change_eV": -0.02, "rates": {"100 °C": {"prefactor_THz": 11.0, "log10_of_the_rate_per_second": {"r²SCAN": -3.2, "HSE06": -2.9, "DD-PBE0": -2.9, "HISS": -3.3, "HSE06, relaxed": -2.8}, "range_in_decades": 0.5, "H's_rate_over_D's": 1.2}, "250 °C": {"prefactor_THz": 11.0, "log10_of_the_rate_per_second": {"r²SCAN": 1.5, "HSE06": 1.7, "DD-PBE0": 1.7, "HISS": 1.4, "HSE06, relaxed": 1.7}, "range_in_decades": 0.3, "H's_rate_over_D's": 1.2}, "400 °C": {"prefactor_THz": 12.0, "log10_of_the_rate_per_second": {"r²SCAN": 4.1, "HSE06": 4.3, "DD-PBE0": 4.2, "HISS": 4.0, "HSE06, relaxed": 4.3}, "range_in_decades": 0.3, "H's_rate_over_D's": 1.2}}}, {"hop": "the proton moves to another O", "saddles_on_the_way": 3, "H_moves_Å": [3.64], "film's_change": {"furthest_move": "O by 0.52 Å", "move_over_0.5_Å": "1 O", "bonds_broken": "1 In–O", "bonds_made": "1 In–O"}, "saddle": {"its_unstable_mode_moves_most": "H", "hydrogen": [{"nearest_O_Å": 1.192, "next_O_Å": 1.3, "between_those_O_Å": 2.49, "nearest_O's_metals": "In at 2.12 Å (5 O), In at 2.17 Å (5 O), In at 2.20 Å (5 O)", "Bader_charge_e": 0.6}], "atoms_within_3.5_Å_of_the_moving_H_xyz": "H 0.00 0.00 0.00; O -0.94 -0.08 0.73; O 0.93 0.09 -0.91; In 0.62 -2.00 -1.03; In -0.09 1.53 1.83; In -2.33 0.27 -0.94; O 1.14 -2.17 0.97; O 1.96 0.94 1.58; O -1.52 -1.78 -1.34; O -0.77 2.58 0.16; In 0.49 1.57 -2.42; In 2.92 1.04 -0.31; In -1.75 -1.44 2.21; O -1.49 1.19 -2.55", "imaginary_wavenumber_cm⁻¹": 1023}, "end": {"hydrogen_is": "a hydroxyl", "hydrogen": [{"nearest_O_Å": 1.013, "next_O_Å": 1.66, "between_those_O_Å": 2.67, "nearest_O's_metals": "In at 2.12 Å (5 O), In at 2.14 Å (5 O), In at 2.33 Å (6 O)", "Bader_charge_e": 0.62}]}, "end_over_the_start_eV": {"r²SCAN": 0.58, "HSE06": 0.67, "DD-PBE0": 0.66, "HISS": 0.81, "HSE06, relaxed": 0.65}, "barrier_eV": {"r²SCAN": 1.38, "HSE06": 1.54, "DD-PBE0": 1.54, "HISS": 1.78, "HSE06, relaxed": 1.54}, "barrier's_range_across_methods": {"eV": 0.4, "percent_of_their_mean": 25}, "zero-point_change_eV": -0.14, "rates": {"100 °C": {"prefactor_THz": 980.0, "log10_of_the_rate_per_second": {"r²SCAN": -3.7, "HSE06": -5.8, "DD-PBE0": -5.8, "HISS": -9.0, "HSE06, relaxed": -5.8}, "range_in_decades": 5.3, "H's_rate_over_D's": 4.6}, "250 °C": {"prefactor_THz": 250.0, "log10_of_the_rate_per_second": {"r²SCAN": 1.1, "HSE06": -0.5, "DD-PBE0": -0.4, "HISS": -2.7, "HSE06, relaxed": -0.4}, "range_in_decades": 3.8, "H's_rate_over_D's": 2.8}, "400 °C": {"prefactor_THz": 130.0, "log10_of_the_rate_per_second": {"r²SCAN": 3.8, "HSE06": 2.6, "DD-PBE0": 2.6, "HISS": 0.8, "HSE06, relaxed": 2.6}, "range_in_decades": 3.0, "H's_rate_over_D's": 2.2}}}], "notes": ["The search also has a saddle that r²SCAN converged from a structure to which HSE06 had carried a higher one."]}, {"charge": "−1", "start": {"hydrogen_is": "H on metal", "hydrogen": [{"nearest_O_Å": 2.518, "its_metals": "In at 1.90 Å (5 O), In at 2.02 Å (5 O)", "Bader_charge_e": -0.47}]}, "search": "41 relaxations at neighbouring places, 14 NEBs and 24 saddles", "ionising": "It can give electrons to the conduction band, as it becomes a hydroxyl. In r²SCAN the lowest such way found has its top 0.76 eV over the start. That is only an upper bound, and has no rate, since the band lies well over its true edge at this k-point. That way is lower than any hop that was found at this charge, so in r²SCAN it would probably ionise first.", "hops": [{"hop": "H moves among the metals", "saddles_on_the_way": 3, "H_moves_Å": [3.28], "film's_change": {"furthest_move": "O by 1.34 Å", "move_over_0.5_Å": "13 O and 4 In", "bonds_broken": "8 In–O", "bonds_made": "9 In–O"}, "saddle": {"its_unstable_mode_moves_most": "H", "hydrogen": [{"nearest_O_Å": 2.065, "its_metals": "In at 1.77 Å (4 O), In at 2.12 Å (6 O)", "Bader_charge_e": -0.38}], "atoms_within_3.5_Å_of_the_moving_H_xyz": "H 0.00 0.00 0.00; In -1.62 0.18 -0.68; O 1.66 0.43 1.15; In -0.03 -0.90 1.92; O -2.10 -0.95 1.17; O 1.73 -0.37 -1.94; O -0.94 1.74 -1.86; O 0.86 -2.54 0.76; In 1.56 -2.27 -1.18; In 0.95 2.09 2.11; O -2.34 -1.54 -1.54; In 3.12 0.59 -0.50; In 0.34 3.16 -1.11; O -3.14 1.51 -0.02", "imaginary_wavenumber_cm⁻¹": 175}, "end": {"hydrogen_is": "H on metal", "hydrogen": [{"nearest_O_Å": 2.492, "its_metals": "In at 1.87 Å (5 O), In at 1.87 Å (5 O)", "Bader_charge_e": -0.44}]}, "end_over_the_start_eV": {"r²SCAN": 0.38, "HSE06": 0.48, "DD-PBE0": 0.49, "HISS": 0.58, "HSE06, relaxed": 0.46}, "barrier_eV": {"r²SCAN": 0.98, "HSE06": 1.0, "DD-PBE0": 1.0, "HISS": 1.08, "HSE06, relaxed": 0.97}, "barrier's_range_across_methods": {"eV": 0.1, "percent_of_their_mean": 10}, "zero-point_change_eV": -0.04, "rates": {"100 °C": {"prefactor_THz": 250.0, "log10_of_the_rate_per_second": {"HSE06": 0.9, "DD-PBE0": 0.8, "HISS": -0.2, "HSE06, relaxed": 1.2}, "range_in_decades": 1.4, "H's_rate_over_D's": 1.2}, "250 °C": {"prefactor_THz": 230.0, "log10_of_the_rate_per_second": {"HSE06": 4.7, "DD-PBE0": 4.7, "HISS": 4.0, "HSE06, relaxed": 5.0}, "range_in_decades": 1.0, "H's_rate_over_D's": 1.2}, "400 °C": {"prefactor_THz": 230.0, "log10_of_the_rate_per_second": {"HSE06": 6.9, "DD-PBE0": 6.8, "HISS": 6.3, "HSE06, relaxed": 7.1}, "range_in_decades": 0.8, "H's_rate_over_D's": 1.2}}, "notes": ["At the saddle, in r²SCAN, the highest filled level lies over the conduction edge or within 0.3 eV of it, so in a larger cell the band may take its electrons."]}]}], "note_on_the_runs": "A run of rough relaxations has up to four, with the time of all and the steps of the longest.", "run_times": ["rough r²SCAN relaxations of a search, in our DFT code, 16 runs (181 atoms): 11 to 34 s each on one H200.", "rough r²SCAN bands, with their saddles and descents, in our DFT code, 48 runs (181 atoms): 13 to 112 s each on one H200.", "r²SCAN saddle search and single point, in our DFT code, 5 runs (181 atoms): 14 to 23 s each on one H200.", "HSE06 saddle search and single point, in our DFT code, 3 runs (181 atoms): 40 to 76 s each on one H200.", "a rough r²SCAN saddle and its descents, in our DFT code, 2 runs (181 atoms): 865 to 5,871 s each on 4 vCPUs (AMD EPYC 9755, Intel Xeon).", "rough r²SCAN bands, with their saddles and descents, in our DFT code (181 atoms): 296 s on 8 vCPUs (AMD EPYC 9755).", "r²SCAN saddle search and single point, in our DFT code, 3 runs (181 atoms): 454 to 632 s each on 8 vCPUs (AMD EPYC 9755).", "single points in HSE06, DD-PBE0, HISS, with the search for lower states, in our DFT code, 5 runs (181 atoms): 39 to 43 s each on one H100.", "HSE06 saddle search and single point, in our DFT code, 3 runs (181 atoms): 31 to 32 s each on one H100.", "r²SCAN relaxation and single point, in our DFT code, 3 runs (181 atoms): 12 to 13 s each on one H200.", "single points in HSE06, DD-PBE0, HISS, with the search for lower states, in our DFT code, 5 runs (181 atoms): 41 to 106 s each on one H200.", "HSE06 relaxation and single point, in our DFT code, 3 runs (181 atoms): 23 to 27 s each on one H200.", "the whole cell's rough r²SCAN force constants, by finite differences, in our DFT code, 4 runs (181 atoms): 199 to 261 s each on one H200.", "the whole cell's rough r²SCAN force constants, by finite differences, in our DFT code, 3 runs (181 atoms): 204 to 281 s each on one H100.", "r²SCAN relaxation and single point, in our DFT code, 2 runs (181 atoms): 486 to 604 s each on 8 vCPUs (AMD EPYC 9755).", "HSE06 relaxation and single point, in our DFT code, 2 runs (181 atoms): 23 to 24 s each on one H100."]}